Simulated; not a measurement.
{"formula": "LiCdAs", "space_group": "F-43m", "property": "infrared spectrum", "method": {"name": "r²SCAN, from the harmonic vibrations at Γ and the Born charges", "program": "dft", "known_error": "In our tests of r²SCAN on 200 measured infrared and Raman lines of 41 crystals, half of the frequencies were within 1.6% and nine in ten within 7%, soft ones worst, but no intensity was compared with a measurement."}, "notes": ["By symmetry, the optical modes are 2T2, seen in both Raman and infrared spectra.", "Only a few kinds of bond are examined in naming a mode's motion, so it may also stretch others.", "The lines are at their harmonic, transverse frequencies. Stability away from Γ wasn't calculated. Intensities are areas, averaged over directions and for a mole of the formula as it's written. A relative one has the largest as 100. Only the main shares of the kinetic energy are given."], "caution": "The crystal's structure or ground state is in some doubt; see the notes after the results.", "structure": {"cell": {"a": 6.278}, "sites": [["Li", "4a", 0, 0, 0], ["Cd", "4b", 0.5, 0.5, 0.5], ["As", "4c", 0.25, 0.25, 0.25]], "relaxed_in": "r²SCAN", "starting_structure": "a calculated one from the Materials Project"}, "values": {"infrared_active_lines": 2, "strongest_line_cm-1": 264, "its_intensity_km_per_mol": 601, "total_intensity_km_per_mol": 1060, "highest_polar_longitudinal_frequency_cm-1": 294, "lines": [{"frequency_cm-1": 153, "symmetry": "T2", "relative_intensity": 76, "raman_active": true, "kinetic_energy": "As 59%, Cd 41%", "motion": "stretches Cd–As"}, {"frequency_cm-1": 264, "symmetry": "T2", "relative_intensity": 100, "raman_active": true, "kinetic_energy": "Li 96%", "motion": "stretches Li–As"}]}, "ground_state": {"method": "r²SCAN", "program": "dft", "energy_above_hull_meV_per_atom": 0, "magnetic_order": "none"}, "notes_on_the_results": {"notes": ["The Born charges, as means over directions and each element's atoms, are 1.11 for Li, 2.16 for Cd and −3.27 for As. A flat surface's strongest phonon polariton, at which the permittivity is −1, lies at 292 cm⁻¹.", "The remaining notes are on the crystal's structure and ground state.", "Learned potentials relaxed some other structures of this formula and put them higher, and DFT didn't calculate them, so one may still be lower.", "In r²SCAN, a gap as narrow as this crystal's is often half the real one, or less."]}, "run_times": {"this_property": ["r²SCAN DFPT Γ-point phonons, permittivity and Born charges with their ground state (3 atoms, 9×9×9 k-mesh, further k-points of its own for the field's response): 29 s on 4 vCPUs (AMD EPYC)."]}}